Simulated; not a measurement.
{"formula": "Sc4Cu2AuZn", "space_group": "R-3m", "property": "Mössbauer parameters", "of": {"nucleus": "197Au"}, "method": {"name": "r²SCAN", "program": "dft", "known_error": "Those of linear gold(I) were 11 to 38% too small, and those of square-planar gold(III) up to 1.9 mm/s off, most of all where the measured one is near zero."}, "notes": ["Spin–orbit coupling is left out, which can move the gradients at and beside Au. In our tests it moved some heavy elements' by next to nothing, and Bi's in Bi₂Se₃ by over half.", "The line was fitted to shifts from −1.47 to +2.45 mm/s, so one outside that range may be further off."], "values": {"sites": {"Au": {"isomer_shift_mm_per_s": null, "quadrupole_splitting_mm_per_s": 0.06, "Vzz_1e21_V_per_m2": 0.52, "asymmetry": 0, "Vzz_axis": "along c (towards a neighbouring Sc)"}}}, "structure": {"cell": {"a": 4.663, "c": 22.941}, "sites": [["Sc", "6c", 0, 0, 0.1252], ["Sc", "6c", 0, 0, 0.3756], ["Cu", "6c", 0, 0, 0.2453], ["Au", "3a", 0, 0, 0], ["Zn", "3b", 0, 0, 0.5]], "relaxed_in": "r²SCAN", "starting_structure": "a calculated one from the Alexandria database"}, "ground_state": {"method": "r²SCAN", "program": "dft", "energy_above_hull_meV_per_atom": 9, "magnetic_order": "none"}, "notes_on_the_results": {"notes": ["The parameters are for atoms at rest. Velocities are for the γ ray of 77.3 keV. The splitting has the sign of eQVzz, for the ground level's tabulated quadrupole moment Q of +547 mb (Stone, IAEA, INDC(NDS)-0833, 2021).", "At Au the isomer shift comes out as +6.50 mm/s.", "At Au, a coarser mesh of k-points changes the quadrupole splitting by 0.01 mm/s.", "By Löwdin's projections in the DFT code, Au's d orbitals hold 9.55 electrons, and dxy + dx²−y² − (dxz + dyz)/2 − dz² is 0.00, with z along the axis of Vzz. These counts move charge from anions to cations, so they compare only between sites with like neighbours, and to about 0.03 electron. A positive imbalance makes Vzz more positive, but uneven p orbitals, which aren't counted, often outweigh it.", "The isomer shift is against a source in Pt, from the density at the nucleus by a straight line that is fitted to the measured shifts of 12 sites. It misses those by nearly a fifth of their range, so the shift isn't given as a value."]}, "run_times": {"this_property": ["r²SCAN single point with electric field gradients (8 atoms, 2,916 k-points): 2.5 min on 4 vCPUs (Intel Xeon).", "r²SCAN single point with electric field gradients on a coarser k-mesh as a check (8 atoms, 1,372 k-points): 35 s on 4 vCPUs (Intel Xeon).", "r²SCAN single point (8 atoms, 784 k-points): 30 s on 4 vCPUs (AMD EPYC).", "Together these used 14 vCPU-minutes."]}}